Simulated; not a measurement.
{"formula": "Mn(SO4)2", "space_group": "C2/m", "property": "dielectric response", "method": {"name": "r²SCAN+U+rVV10 (U = 1.7 eV on Mn) finite displacements for the vibrations and the Born charges, by forces and Berry phases, and HSE06 perturbation theory for the electronic permittivity, at 0 K, in its magnetic order", "program": "dft", "known_error": "In our tests of this method on magnetic insulators in which HSE06 gave a value, most of them with a U, the electronic permittivity was typically 5% from the measured one (12 crystals, whose mean errors reached 10%), and the static one typically 7% (15, many measured at room temperature, whose mean errors reached 21%), but no tested crystal was made of layers or chains."}, "notes": ["Perturbation theory here doesn't take r²SCAN with spin, so the electronic permittivity is HSE06's, on the same structure.", "The indices and the reflectance, at normal incidence, hold well below the gap and above the vibrations, and the polarisability is by Clausius and Mossotti's relation. A single permittivity is a mean over directions, and the single index and the reflectance follow from the mean electronic permittivity. The principal indices are listed lowest first, and the birefringence is their spread.", "Tensors have x along a and y in the plane of a and b, and a Born tensor is that of the atom at its site's listed position, with a row for each direction of the field. An element's sites are numbered in the structure's order.", "The listed frequencies are harmonic, at Γ and transverse, with each degenerate set given once. Stability away from Γ wasn't calculated.", "The remaining notes are on the crystal's structure and ground state.", "In our tests on oxides, the gap in r²SCAN with a U missed measured ones by 0.5 eV on average, and was about as often too wide as too narrow.", "r²SCAN+U+rVV10 can choose the wrong magnetic order, or give one to a crystal that really has none."], "caution": "The crystal's structure or ground state is in some doubt; see the notes after the results.", "values": {"static_permittivity": 7.0, "electronic_permittivity": 3.41, "ionic_permittivity": 3.59, "refractive_index": 1.85, "principal_refractive_indices": [1.493, 1.856, 2.134], "birefringence": 0.641, "reflectance_below_the_gap": 0.088, "electronic_polarisability_Å3_per_formula_unit": 14.4, "static_permittivity_tensor": [[4.89, 0, -2.27], [0, 2.71, 0], [-2.27, 0, 13.4]], "electronic_permittivity_tensor": [[3.53, 0, -0.3], [0, 2.23, 0], [-0.3, 0, 4.47]], "born_charges_e": [{"site": "Mn", "mean": 3.51, "tensor": [[3.34, 0, -0.75], [0, 1.6, 0], [-0.37, 0, 5.6]]}, {"site": "S", "mean": 3.67, "tensor": [[3.36, 0, -0.4], [0, 1.71, 0], [-2.7, 0, 5.95]]}, {"site": "O1", "mean": -1.75, "tensor": [[-0.78, 0, -0.43], [0, -0.48, 0], [-0.18, 0, -3.99]]}, {"site": "O2", "mean": -1.09, "tensor": [[-1.35, 0, -0.24], [0, -0.6, 0], [0.32, 0, -1.32]]}, {"site": "O3", "mean": -1.29, "tensor": [[-1.45, -0.16, 0.72], [-0.04, -0.71, 0.01], [1.38, -0.02, -1.72]]}], "infrared_active_frequencies_cm-1": [131, 241, 243, 322, 357, 389, 475, 540, 576, 586, 644, 914, 922, 992, 1345], "permittivity_that_each_adds": [0.06, 0.02, 0.41, 1.59, 0.0, 0.0, 0.11, 0.03, 0.5, 0.03, 0.28, 0.05, 0.06, 0.39, 0.05], "other_optical_frequencies_cm-1": [82, 172, 211, 220, 279, 322, 367, 536, 567, 595, 671, 921, 937, 1021, 1343], "highest_polar_longitudinal_frequency_cm-1": 1377}, "structure": {"cell": {"a": 9.196, "b": 6.656, "c": 4.486, "beta": 98.91}, "sites": [["Mn", "2a", 0, 0, 0], ["S", "4i", 0.1954, 0, 0.6547], ["O", "4i", 0.1641, 0, 0.3171], ["O", "4i", 0.3498, 0, 0.7463], ["O", "8j", 0.1126, 0.1724, 0.777]], "relaxed_in": "r²SCAN+U+rVV10 (U = 1.7 eV on Mn)", "starting_structure": "a calculated one from the Alexandria database"}, "ground_state": {"method": "r²SCAN+U+rVV10", "program": "dft", "energy_above_hull_meV_per_atom": 63, "magnetic_order": "antiferromagnetic"}, "notes_on_the_results": {"notes": ["Of the 3.59 that the ions add to the mean permittivity, 1.59 comes from the vibration at 322 cm⁻¹ (kinetic energy 64% Mn and 32% O), 0.50 from that at 576 cm⁻¹ (88% O and 11% Mn) and 0.41 from that at 243 cm⁻¹ (95% O). The polar vibrations' mean frequency, weighted by what each adds and taken over inverse squares, is 369 cm⁻¹. That leaves out those under 243 cm⁻¹, which together add only 0.08.", "The lowest optical vibration's kinetic energy is 74% O and 26% S, and the highest one's 60% O and 40% S.", "The structure's symmetry forbids piezoelectricity.", "For comparison, the crystal was relaxed again and calculated wholly in PBEsol, with a U of 3.9 eV on Mn, without dispersion forces. Its volume there is 27.2% larger. Its gap on the k-mesh is then 1.57 eV. That gives a mean electronic permittivity of 3.29 and a static one of 6.02, with the lowest vibration at 55 cm⁻¹. That relaxation, and any run in PBEsol with phonons or Berry phases, count in this record's times, but not in its values.", "The remaining notes are on the crystal's structure and ground state.", "The crystal's relaxation moved far from the starting structure."]}, "run_times": {"this_property": ["r²SCAN+U+rVV10 finite-difference Γ-point phonons with their ground state (22 atoms, 63 k-points, spin-polarised): 4.4 min on 16 vCPUs (Intel Xeon).", "r²SCAN+U+rVV10 single point with Berry-phase polarisation, 21 runs (22 atoms, 100 k-points, spin-polarised): 5 to 37 s each on 16 vCPUs, summing to 7.5 min.", "HSE06 single point (22 atoms, 18 k-points, spin-polarised): 11 s on 16 vCPUs (AMD EPYC).", "HSE06 DFPT permittivity and Born charges with their ground state (22 atoms, 18 k-points, further k-points of its own for the field's response, spin-polarised): 3.7 min on 32 vCPUs (AMD EPYC).", "PBEsol+U single point (22 atoms, 32 k-points, spin-polarised): 12 s on 4 vCPUs (AMD EPYC).", "PBEsol+U relaxation, 3 runs (22 atoms, spin-polarised): from 10 s (30 k-points, 2 steps) to 28 s (32 k-points, 20 steps) on 16 vCPUs (AMD EPYC), summing to 52 s.", "PBEsol+U single point with band energies, 2 runs (22 atoms, 108 k-points, spin-polarised): 12 s (bands at 10 k-points) and 21 s (bands at 74 k-points) on 16 vCPUs (AMD EPYC).", "PBEsol+U DFPT Γ-point phonons, permittivity and Born charges with their ground state (22 atoms, 50 k-points, further k-points of its own for the field's response, spin-polarised): 86 s on 16 vCPUs (Intel Xeon).", "Together these used 6.0 vCPU-hours."]}}